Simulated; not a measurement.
{"material": "amorphous SiO₂/largely crystalline HfO₂ with an oxide layer of 50% Tb and 50% Ti", "family": "dipole layers between amorphous silica and largely crystalline hafnia", "design": {"dopant": "Tb", "codopant": "Ti", "share": 50}, "added_cations_1e14_per_cm2": {"Tb": 3.63, "Ti": 3.63}, "method": "Learned potentials made this structure. NEP89 quenched the two films, and PET-MAD relaxed them, and then, with every mass set to 25 u, melted the middle of the stack at 5000 K, held it at 3200 K for 4.5 ps, cooled it to 1400 K in 9 ps and then to 100 K, and relaxed it. r²SCAN in our DFT code at 500 eV (PAW, Γ point, dipole correction) then relaxed it for up to 12 steps, towards 0.12 eV/Å. Atoms tagged 0 stayed where the potentials put them, and those tagged 2 moved as one body. The undoped stacks' and crystalline oxides' values were calculated beforehand in our DFT code, with the same PAW files. A threshold shift is the vacuum step of a blank, which is the same stack with a layer of HfO₂, less this stack's. The learned potential is poor for open 4f shells, so it melted Y in place of Tb, and only the DFT relaxation tells the two apart. There Tb is trivalent, with its 4f electrons held in the core, so their levels are left out of the gap.", "check_against_measurements": "This method missed its check: for six elements, differences between mean shifts were 0.32 V off, where 0.25 was allowed and predicting no change gives 0.44. That supports a large change's direction, and not its size. The other quantities are unchecked. No measured shift was compared for Tb. Measured with Ti alone, in other stacks: about +0.25 V for 1 nm of its oxide (Maeng et al., Applied Physics Letters 96, 082905, 2010).", "limits": "There is no silicon channel, gate metal or fixed charge, and the layer was put at the interface by hand. The potentials have no explicit long-range electrostatics. PET-MAD's energies favour large dipoles more than r²SCAN's do, so it probably exaggerates differences between layers. The slab's free faces can set its gap. The melt's height is fixed by an assumed volume for each oxide, which the added thickness mostly repeats.", "note": "This is one small glass. Its step scatters from glass to glass by 0.6 to 1.2 V, depending on the layer, so only the mean of many is a prediction. A state's shares are as our DFT code divides it among the atoms, and another division would give other shares.", "caution": "Some of these results are doubtful; see the notes after them.", "zero_of_the_shifts": "The blank only adds HfO₂ to HfO₂, which should shift nothing, yet its vacuum step lies 0.26 ± 0.05 V from that of the stack with no layer, for an unknown cause. So the zero of these shifts is unsure by about that much, and those from the blank were mostly more negative than the measured ones. This layer's mean shift is negative from the blank and positive from the stack with no layer, so the calculation doesn't show which way it moves a threshold.", "threshold_shift_of_all_cells_V": {"mean": -0.234, "standard_error": 0.068, "cells": 128, "mean_from_the_stack_with_no_layer": 0.031}, "r2SCAN": {"vacuum_step_hafnia_less_silica_eV": -1.268, "slab_gap_eV": 3.151, "highest_filled_state_shares": {"O": 0.94, "Si": 0.0, "Hf": 0.05, "Tb": 0.0, "Ti": 0.01}, "lowest_empty_state_shares": {"O": 0.2, "Si": 0.0, "Hf": 0.03, "Tb": 0.01, "Ti": 0.76}, "threshold_shift_V": -0.252, "largest_force_left_eV_per_angstrom": 0.101, "dopants": {"Tb": {"effective_coordination_number": 5.37, "oxygen_bond_angstrom": 2.315, "share_of_its_oxygens_on_Si": 0.37, "share_of_its_oxygens_on_Hf": 0.47}, "Ti": {"effective_coordination_number": 4.64, "oxygen_bond_angstrom": 1.913, "share_of_its_oxygens_on_Si": 0.06, "share_of_its_oxygens_on_Hf": 0.76}}, "Si_O_Si_bridges": 44, "oxygens_on_one_Si": 8, "O_O_bonds": 0}, "structure_from_the_learned_potentials": {"cell_angstrom": [10.5, 10.5, 29.0], "elements": "O Si O Si O O O Si O O Si Si O O Si Si O Si O Si O O O O O O Si O O Si Si O Si O O O O O O O O O Si O Si Si Si Si O O O O O O O O Si Si O O O O Si Si O O Si O O O O Si O O Hf O Hf O O O O O O O Hf Hf O Hf O O O O O O O O O O O Hf O Hf O O O Hf Hf O Hf O Hf O O O O Hf O O O O O Hf Hf Hf O Hf O Hf O O O O O Hf Hf O Hf Hf Hf O Hf O Hf O O O Tb Tb Ti O Ti Tb Ti O O O O O O O Tb Ti O O O O", "tags": "1001101011100111000101100011100111001000000110010111100010001011001111101211211111111112221221112222222121112221222121212221111122212112222111221111111111111111111111", "positions_angstrom": [[6.161, 1.732, 12.141], [8.084, 5.656, 6.523], [2.458, 1.23, 7.719], [1.847, 0.774, 11.84], [4.046, 6.264, 9.904], [4.621, 7.228, 5.428], [2.384, 3.191, 9.765], [8.967, 0.831, 7.107], [3.637, 7.502, 12.308], [6.067, 8.092, 10.428], [3.024, 3.548, 11.19], [7.81, 8.662, 6.724], [7.625, 8.585, 8.358], [8.222, 6.658, 10.601], [3.054, 6.499, 11.174], [6.661, 9.256, 9.499], [8.011, 5.58, 8.151], [2.859, 3.557, 5.69], [8.404, 7.239, 6.196], [6.975, 7.237, 11.515], [5.014, 1.647, 7.166], [7.45, 8.192, 12.715], [8.936, 1.879, 10.894], [6.356, 9.006, 6.092], [0.539, 3.223, 7.888], [4.599, 8.04, 7.891], [6.025, 2.833, 10.992], [9.51, 4.435, 10.242], [5.982, 6.123, 12.18], [5.016, 5.669, 5.842], [3.93, 6.607, 8.318], [7.334, 10.306, 10.558], [1.214, 7.388, 9.115], [2.632, 5.02, 11.753], [9.648, 1.973, 6.159], [4.716, 5.544, 7.42], [1.346, 0.706, 10.314], [10.43, 6.488, 8.875], [6.643, 5.344, 5.758], [5.637, 10.237, 8.681], [2.336, 6.854, 8.075], [2.965, 3.714, 7.302], [6.07, 1.26, 8.313], [7.216, 3.888, 11.147], [3.47, 8.906, 13.115], [10.417, 3.417, 6.369], [4.815, 8.59, 6.362], [10.022, 0.213, 13.999], [9.85, 0.458, 8.402], [9.784, 9.868, 10.823], [8.637, 0.316, 13.051], [2.578, 2.238, 12.128], [1.709, 7.206, 10.648], [3.967, 4.629, 5.095], [7.546, 1.38, 7.666], [0.984, 8.976, 8.967], [8.607, 0.361, 11.365], [3.644, 0.997, 6.577], [3.87, 9.921, 6.147], [9.304, 4.615, 6.138], [4.616, 3.599, 11.171], [1.226, 3.705, 5.386], [9.019, 5.802, 9.46], [8.787, 3.467, 11.351], [8.76, 9.914, 6.32], [3.258, 1.998, 5.33], [0.224, 10.257, 9.559], [3.103, 10.259, 12.158], [5.954, 2.28, 9.503], [9.177, 3.508, 12.9], [0.752, 0.508, 12.976], [2.073, 2.758, 8.254], [1.754, 6.477, 15.742], [3.261, 9.096, 22.083], [10.19, 1.482, 19.768], [8.458, 7.649, 20.194], [1.509, 7.982, 22.369], [5.121, 4.974, 20.113], [5.027, 7.551, 20.236], [6.273, 6.921, 17.959], [6.417, 1.175, 14.962], [1.564, 2.434, 20.289], [8.763, 5.21, 19.835], [6.466, 1.771, 18.131], [10.206, 6.702, 19.639], [3.518, 6.152, 19.811], [3.603, 4.823, 17.963], [10.26, 0.069, 23.471], [8.508, 4.166, 23.898], [5.007, 4.166, 23.905], [7.347, 7.092, 15.563], [8.511, 1.361, 23.846], [1.511, 9.42, 23.895], [4.325, 3.725, 13.815], [6.962, 4.619, 14.397], [3.621, 1.947, 18.005], [10.258, 9.096, 22.082], [8.508, 9.418, 23.897], [5.009, 6.609, 23.848], [3.26, 5.316, 23.474], [10.256, 1.319, 21.887], [3.261, 0.066, 23.474], [1.506, 6.61, 23.84], [8.479, 2.589, 20.187], [1.505, 1.362, 23.844], [5.069, 8.58, 18.337], [6.913, 6.195, 19.788], [10.069, 2.555, 18.019], [6.759, 0.067, 23.474], [3.262, 3.846, 22.083], [8.507, 2.731, 22.372], [6.123, 9.793, 19.401], [6.755, 3.847, 22.084], [3.261, 1.32, 21.892], [5.01, 9.417, 23.901], [3.105, 1.19, 19.786], [6.754, 6.57, 21.892], [9.962, 9.259, 14.722], [6.757, 9.098, 22.082], [1.288, 8.186, 20.224], [10.259, 6.569, 21.887], [8.508, 7.982, 22.371], [6.758, 5.315, 23.476], [1.061, 8.334, 15.648], [1.227, 0.37, 18.875], [5.251, 1.144, 16.612], [5.406, 3.366, 16.561], [3.726, 3.918, 15.748], [1.512, 4.168, 23.897], [3.26, 6.57, 21.89], [5.012, 1.36, 23.85], [4.934, 2.233, 20.243], [8.51, 6.608, 23.841], [1.611, 5.528, 17.441], [5.173, 3.522, 18.647], [10.26, 3.844, 22.082], [5.009, 7.979, 22.372], [1.511, 2.731, 22.37], [10.26, 5.316, 23.47], [5.444, 9.648, 16.632], [7.099, 0.881, 19.83], [3.484, 9.803, 19.148], [5.008, 2.729, 22.374], [6.758, 1.321, 21.89], [8.858, 0.063, 19.557], [10.043, 1.369, 15.146], [1.353, 1.569, 16.754], [4.58, 1.337, 13.451], [6.785, 5.631, 16.266], [4.864, 9.477, 13.722], [8.871, 4.042, 18.249], [8.225, 2.829, 14.694], [5.488, 5.172, 13.661], [1.816, 9.786, 16.712], [3.181, 7.476, 18.244], [0.532, 7.735, 17.812], [1.785, 3.745, 16.391], [8.295, 4.252, 16.444], [1.564, 5.643, 19.59], [6.929, 4.546, 18.408], [6.904, 9.072, 14.526], [1.807, 8.982, 18.63], [4.92, 5.734, 15.366], [3.563, 1.749, 15.441], [2.279, 8.758, 14.155], [10.146, 5.355, 17.89]]}, "structure_after_r2SCAN": {"cell_angstrom": [10.5, 10.5, 29.0], "elements": "O Si O Si O O O Si O O Si Si O O Si Si O Si O Si O O O O O O Si O O Si Si O Si O O O O O O O O O Si O Si Si Si Si O O O O O O O O Si Si O O O O Si Si O O Si O O O O Si O O Hf O Hf O O O O O O O Hf Hf O Hf O O O O O O O O O O O Hf O Hf O O O Hf Hf O Hf O Hf O O O O Hf O O O O O Hf Hf Hf O Hf O Hf O O O O O Hf Hf O Hf Hf Hf O Hf O Hf O O O Tb Tb Ti O Ti Tb Ti O O O O O O O Tb Ti O O O O", "tags": "1001101011100111000101100011100111001000000110010111100010001011001111101211211111111112221221112222222121112221222121212221111122212112222111221111111111111111111111", "positions_angstrom": [[6.299, 1.799, 12.113], [8.084, 5.656, 6.523], [2.458, 1.23, 7.719], [1.93, 0.733, 11.773], [4.052, 6.233, 9.888], [4.621, 7.228, 5.428], [2.41, 3.187, 9.757], [8.967, 0.831, 7.107], [3.698, 7.452, 12.263], [6.085, 8.087, 10.409], [3.074, 3.532, 11.172], [7.81, 8.662, 6.724], [7.625, 8.585, 8.358], [8.274, 6.663, 10.581], [3.06, 6.464, 11.154], [6.667, 9.261, 9.491], [8.011, 5.58, 8.151], [2.859, 3.557, 5.69], [8.404, 7.239, 6.196], [7.025, 7.243, 11.474], [5.014, 1.647, 7.166], [7.512, 8.206, 12.652], [8.964, 1.876, 10.804], [6.356, 9.006, 6.092], [0.539, 3.223, 7.888], [4.599, 8.04, 7.891], [6.092, 2.878, 10.954], [9.566, 4.426, 10.17], [6.044, 6.119, 12.117], [5.016, 5.669, 5.842], [3.93, 6.607, 8.318], [7.354, 10.312, 10.534], [1.214, 7.388, 9.115], [2.642, 4.989, 11.737], [9.648, 1.973, 6.159], [4.716, 5.544, 7.42], [1.38, 0.704, 10.265], [10.43, 6.488, 8.875], [6.643, 5.344, 5.758], [5.637, 10.237, 8.681], [2.336, 6.854, 8.075], [2.965, 3.714, 7.302], [6.07, 1.26, 8.313], [7.29, 3.927, 11.072], [3.556, 8.871, 13.03], [10.417, 3.417, 6.369], [4.815, 8.59, 6.362], [10.104, 0.166, 13.913], [9.85, 0.458, 8.402], [9.804, 9.872, 10.807], [8.707, 0.35, 13.004], [2.668, 2.19, 12.08], [1.72, 7.19, 10.643], [3.967, 4.629, 5.095], [7.546, 1.38, 7.666], [0.984, 8.976, 8.967], [8.63, 0.378, 11.322], [3.644, 0.997, 6.577], [3.87, 9.921, 6.147], [9.304, 4.615, 6.138], [4.666, 3.617, 11.126], [1.226, 3.705, 5.386], [9.037, 5.797, 9.44], [8.853, 3.458, 11.274], [8.76, 9.914, 6.32], [3.258, 1.998, 5.33], [0.236, 10.26, 9.543], [3.189, 10.21, 12.046], [5.968, 2.29, 9.487], [9.296, 3.481, 12.802], [0.846, 0.455, 12.91], [2.073, 2.758, 8.254], [1.871, 6.423, 15.568], [3.419, 9.062, 21.906], [10.338, 1.45, 19.594], [8.61, 7.611, 20.015], [1.666, 7.948, 22.191], [5.265, 4.946, 19.956], [5.167, 7.531, 20.063], [6.39, 6.9, 17.81], [6.517, 1.102, 14.854], [1.722, 2.397, 20.11], [8.899, 5.17, 19.668], [6.641, 1.76, 17.964], [10.357, 6.648, 19.474], [3.662, 6.119, 19.648], [3.752, 4.782, 17.801], [10.417, 0.035, 23.294], [8.666, 4.133, 23.72], [5.165, 4.132, 23.727], [7.495, 7.021, 15.45], [8.668, 1.327, 23.669], [1.669, 9.387, 23.718], [4.408, 3.682, 13.712], [7.063, 4.56, 14.275], [3.794, 1.934, 17.869], [10.416, 9.062, 21.905], [8.666, 9.384, 23.72], [5.166, 6.575, 23.67], [3.418, 5.282, 23.296], [10.414, 1.285, 21.709], [3.419, 0.032, 23.297], [1.664, 6.576, 23.663], [8.632, 2.566, 20.007], [1.663, 1.328, 23.666], [5.183, 8.542, 18.176], [7.06, 6.176, 19.62], [10.218, 2.513, 17.853], [6.917, 0.033, 23.296], [3.419, 3.813, 21.905], [8.665, 2.697, 22.194], [6.225, 9.802, 19.205], [6.913, 3.814, 21.906], [3.418, 1.286, 21.714], [5.167, 9.383, 23.723], [3.259, 1.155, 19.623], [6.911, 6.536, 21.714], [10.018, 9.206, 14.612], [6.914, 9.064, 21.904], [1.431, 8.146, 20.05], [10.416, 6.535, 21.71], [8.665, 7.948, 22.194], [6.915, 5.282, 23.298], [1.131, 8.258, 15.516], [1.374, 0.336, 18.716], [5.379, 1.097, 16.509], [5.554, 3.319, 16.403], [3.845, 3.864, 15.637], [1.67, 4.134, 23.72], [3.418, 6.536, 21.712], [5.17, 1.326, 23.672], [5.102, 2.198, 20.079], [8.668, 6.574, 23.664], [1.753, 5.497, 17.282], [5.325, 3.5, 18.491], [10.418, 3.811, 21.905], [5.167, 7.946, 22.195], [1.668, 2.697, 22.192], [10.418, 5.282, 23.293], [5.562, 9.592, 16.467], [7.243, 0.853, 19.66], [3.609, 9.77, 18.954], [5.166, 2.695, 22.197], [6.915, 1.288, 21.712], [8.997, 0.044, 19.371], [10.148, 1.317, 15.057], [1.459, 1.524, 16.589], [4.669, 1.274, 13.352], [6.922, 5.563, 16.141], [4.952, 9.433, 13.627], [9.015, 3.997, 18.093], [8.298, 2.737, 14.562], [5.578, 5.133, 13.573], [1.908, 9.71, 16.564], [3.303, 7.426, 18.066], [0.665, 7.671, 17.65], [1.912, 3.708, 16.262], [8.442, 4.184, 16.295], [1.714, 5.599, 19.44], [7.065, 4.546, 18.228], [7.017, 9.066, 14.503], [1.936, 8.954, 18.45], [5.042, 5.704, 15.265], [3.68, 1.696, 15.344], [2.345, 8.758, 14.049], [10.301, 5.3, 17.732]]}, "notes_on_the_results": {"known_limit": "Where our DFT code holds a lanthanide's 4f shell in the core, it uses pslibrary's PAW files with an added f projector. That projector was set by agreement with VASP, so a repeat in VASP isn't wholly independent. "}, "run_times": ["melt and quench of 2 cells with the learned potential PET-MAD, 64 runs (166 atoms): 2,041 to 7,983 s each on 4 vCPUs (AMD EPYC, Intel Xeon).", "r²SCAN relaxation in our DFT code, 128 runs (166 atoms): 125 to 1,268 s each on 16 vCPUs (AMD EPYC, Intel Xeon).", "HSE06 single point in our DFT code, 4 runs (166 atoms): 578 to 921 s each on 16 vCPUs (AMD EPYC, Intel Xeon)."]}